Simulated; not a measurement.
{"formula": "Fe3RuRh12", "space_group": "P4/mmm", "property": "orbital make-up of the electronic states", "method": {"name": "r²SCAN, with Löwdin's projections of the states", "program": "our DFT code", "known_error": "In our tests on 61 crystals, our DFT code and VASP agreed within 0.05 eV on a centre and 1 point on a share nine times in ten, but another choice of orbitals often changes a share by 10 to 60% of itself, and typically moves a centre by 0.1 eV, or by 0.3 for an early metal's d and 0.7 for a metal's p."}, "notes": ["Our DFT code projects the states on free atoms' orbitals, made orthogonal by Löwdin's method, and our own script averages over energy, so counts and shares are approximate.", "A shell's centre is the mean energy of the middle 80% of its filled states, over all its element's atoms, and its marks are the means around their 10% and 90% points. Its count includes its share of the bonds, so a formally empty shell has one too.", "Energies are from the Fermi level, and states are counted down to −12 eV. A shell may have gaps between its marks, so its centre is a mean and needn't be a level. Weight in a distant band can pull a mark far out, and the centre too.", "Densities of states are of both spins, and are converged to about 5%, except beside narrow peaks and in dips. Those at the Fermi level are averaged over about 0.1 eV, so beside a steep edge they take in its tail.", "The rest of the states lies in shells that aren't named, such as most elements' outer s, or in no orbital, as between the atoms. Most metals' empty p shells aren't projected on, so their neighbours' counts and shares take in part of that weight.", "The remaining notes are on the crystal's structure and ground state.", "r²SCAN puts the magnetic metals Cr, Fe and Co too low in energy beside many of their compounds, so one that has been made can seem unstable, most of all where that element is among its competing phases.", "r²SCAN can give a metal moments that are too large, or that the real one lacks, and can choose the wrong order."], "caution": "The crystal's structure or ground state is in some doubt; see the notes after the results.", "values": {"filled_shells": {"Fe 3d": {"electrons_per_atom": 6.4, "centre_eV": -3.67, "lower_mark_eV": -5.4, "upper_mark_eV": -1.0}, "Ru 4d": {"electrons_per_atom": 7.1, "centre_eV": -3.14, "lower_mark_eV": -5.6, "upper_mark_eV": -0.6}, "Rh 4d": {"electrons_per_atom": 8.2, "centre_eV": -2.97, "lower_mark_eV": -5.4, "upper_mark_eV": -0.7}}, "states_at_the_fermi_level_per_eV_per_atom": 0.85, "mean_states_per_eV_per_atom_in_ranges_from_the_fermi_level": {"−1.5 to 0 eV": 1.31, "−0.3 to 0 eV": 0.97, "0 to 0.3 eV": 0.84, "0 to 1.5 eV": 1.1}, "shares_at_the_fermi_level_percent": {"Rh 4d": 72, "Ru 4d": 10, "Fe 3d": 9, "the rest": 9}, "states_at_the_fermi_level_per_eV_per_atom_of_its_element": {"Fe 3d": 0.42, "Ru 4d": 1.32, "Rh 4d": 0.81}}, "structure": {"cell": {"a": 3.781, "c": 15.142}, "sites": [["Fe", "1a", 0, 0, 0], ["Fe", "2g", 0, 0, 0.2467], ["Ru", "1b", 0, 0, 0.5], ["Rh", "1c", 0.5, 0.5, 0], ["Rh", "1d", 0.5, 0.5, 0.5], ["Rh", "2h", 0.5, 0.5, 0.2501], ["Rh", "4i", 0, 0.5, 0.1249], ["Rh", "4i", 0, 0.5, 0.3754]], "relaxed_in": "r²SCAN", "starting_structure": "a calculated one from the Alexandria database"}, "ground_state": {"method": "r²SCAN", "program": "our DFT code", "energy_above_hull_meV_per_atom": 19, "magnetic_order": "ferrimagnetic", "kind_of_order_is_decided_in_this_method": false}, "notes_on_the_results": {"notes": ["Within 1.5 eV of the Fermi level the density of states, per eV and atom and averaged over about 0.1 eV, is highest (1.55) at −0.95 eV. Within 1.5 eV of the Fermi level it is lowest (0.82) at +0.10 eV.", "The remaining notes are on the crystal's structure and ground state.", "The magnetic order is undecided, since most of the net moment is that of Fe spins, alone or in chains or layers, on which the other spins' couplings largely cancel, and no order was obtained that differs only in that these alternate."]}, "run_times": {"this_property": ["Our DFT code, r²SCAN single point with density of states (16 atoms, 243 k-points, 1,445-point k-mesh for the density of states, spin-polarised): 2.6 min on 16 vCPUs (Intel Xeon)."]}}